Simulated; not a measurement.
{"formula": "C16H14", "space_group": "C2/c", "property": "Bader charges", "method": {"name": "r²SCAN+rVV10, with Bader's analysis of the density", "program": "our DFT code", "known_error": "In our tests on over 100 crystals, our DFT code's and VASP's mean charges of an element differed by 0.01 e in the median, and by about 0.3 e at most, in perchlorates, where our DFT code's match a calculation with all the electrons."}, "notes": ["Sites are numbered by element in the order of the structure's list, and are given only where an element's atoms differ by 0.05 e or more.", "A Bader charge is not an oxidation state: in a salt it's usually smaller, and in an alloy it also counts how the atoms share the space.", "Our own script averages the atoms' charges, and gives any maximum of the density on a bond between two like atoms of a non-metal or metalloid to those atoms.", "The remaining notes are on the crystal's structure and ground state.", "In a crystal of molecules, the gap in r²SCAN+rVV10 was typically 35 to 45% narrower than by G₀W₀ in our tests."], "values": {"mean_charges_e": {"C": -0.03, "H": 0.03}, "charges_of_unlike_sites_e": {"C1": -0.03, "C2": -0.03, "C3": -0.03, "C4": -0.04, "C5": -0.04, "C6": -0.05, "C7": -0.05, "C8": 0.03}, "mean_basin_volumes_Å3": {"C": 9.1, "H": 6.5}}, "structure": {"cell": {"a": 15.973, "b": 6.044, "c": 10.013, "beta": 100.13}, "sites": [["C", "8f", 0.0528, 0.2342, 0.0961], ["C", "8f", 0.0697, 0.2949, 0.9511], ["C", "8f", 0.1159, 0.0343, 0.1021], ["C", "8f", 0.1282, 0.3876, 0.1606], ["C", "8f", 0.1322, 0.0943, 0.9569], ["C", "8f", 0.145, 0.4487, 0.0156], ["C", "8f", 0.1912, 0.1879, 0.1669], ["C", "8f", 0.2084, 0.2475, 0.0208], ["H", "8f", 0.0095, 0.2294, 0.3741], ["H", "8f", 0.0208, 0.3383, 0.865], ["H", "8f", 0.1043, 0.1318, 0.6368], ["H", "8f", 0.1261, 0.5046, 0.2426], ["H", "8f", 0.1345, 0.0228, 0.3749], ["H", "8f", 0.1575, 0.3853, 0.4812], ["H", "8f", 0.2403, 0.1467, 0.2532]], "relaxed_in": "r²SCAN+rVV10", "starting_structure": "a measured one from the Crystallography Open Database"}, "ground_state": {"method": "r²SCAN+rVV10", "program": "our DFT code", "energy_above_hull_meV_per_atom": 510, "magnetic_order": "none"}, "notes_on_the_results": {"notes": ["The remaining notes are on the crystal's structure and ground state.", "Its volume ends 7% smaller than in the measured structure from which it began. The calculation leaves out thermal and zero-point expansion."]}, "run_times": {"this_property": ["Our DFT code, r²SCAN+rVV10 single point with Bader charges (60 atoms, 72 k-points): 20 s on 16 vCPUs (Intel Xeon)."]}}